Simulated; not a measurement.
{"formula": "GaVO4", "space_group": "C2/m", "property": "Raman spectrum", "method": {"name": "harmonic modes at Γ, from force constants, Born charges and Raman tensors by perturbation theory in r²SCAN, with Placzek's formula for a powder's areas at 532 nm and 300 K, off resonance", "program": "The DFT code, with our own scripts for the modes, their symmetries and their areas", "known_error": "In our tests on 40 insulators, half of 110 measured Raman lines were met within 1.4%, and nine in ten within 7%; the line of largest area was the one that is measured strongest in 8 of 10 crystals (whose spectra we took from memory), and no efficiency was set against a measured one."}, "notes": ["Strongest means of largest area. Widths aren't calculated, and a narrow line may stand taller.", "Only a few kinds of bond are examined in naming a mode's motion, so it may also stretch others.", "The remaining notes are on the crystal's structure and ground state.", "In our tests on thirteen oxides of pentavalent V, the gap in r²SCAN was from 13% narrower than the measured one to 30% wider, and more often wider."], "caution": "Some of these results are doubtful; see the notes after them.", "structure": {"cell": {"a": 12.028, "b": 3.615, "c": 6.548, "beta": 107.58}, "sites": [["Ga", "4i", 0.1991, 0, 0.3076], ["V", "4i", 0.0996, 0, 0.7348], ["O", "4i", 0.0488, 0, 0.3491], ["O", "4i", 0.1366, 0, 0.9978], ["O", "4i", 0.2557, 0, 0.6515], ["O", "4i", 0.3712, 0, 0.3046]], "relaxed_in": "r²SCAN", "starting_structure": "a calculated one from the Alexandria database"}, "values": {"lines_allowed_by_symmetry": 18, "strongest_line_cm-1": 96, "strongest_line_percent_of_area": 37, "strongest_line_efficiency_1e-9_per_cm_per_sr": 3800, "total_efficiency_1e-9_per_cm_per_sr": 10000, "lines": [{"frequency_cm-1": 96, "symmetry": "Bg", "area_percent_of_strongest": 100, "kinetic_energy_and_motion": "V 92%"}, {"frequency_cm-1": 140, "symmetry": "Ag", "area_percent_of_strongest": 11, "kinetic_energy_and_motion": "Ga 48%, V 27%, O 25%"}, {"frequency_cm-1": 148, "symmetry": "Ag", "area_percent_of_strongest": 15, "kinetic_energy_and_motion": "Ga 60%, V 23%, O 17%"}, {"frequency_cm-1": 160, "symmetry": "Ag", "area_percent_of_strongest": 1, "kinetic_energy_and_motion": "O 84%"}, {"frequency_cm-1": 192, "symmetry": "Bg", "area_percent_of_strongest": 17, "kinetic_energy_and_motion": "Ga 77%, O 19%"}, {"frequency_cm-1": 260, "symmetry": "Ag", "area_percent_of_strongest": 1, "kinetic_energy_and_motion": "Ga 47%, O 36%, V 17%"}, {"frequency_cm-1": 261, "symmetry": "Bg", "area_percent_of_strongest": 10, "kinetic_energy_and_motion": "O 99%"}, {"frequency_cm-1": 275, "symmetry": "Bg", "area_percent_of_strongest": 8, "kinetic_energy_and_motion": "O 88%"}, {"frequency_cm-1": 308, "symmetry": "Ag", "area_percent_of_strongest": 15, "kinetic_energy_and_motion": "O 57%, Ga 28%"}, {"frequency_cm-1": 354, "symmetry": "Ag", "area_percent_of_strongest": 17, "kinetic_energy_and_motion": "O 90%"}, {"frequency_cm-1": 410, "symmetry": "Ag", "area_percent_of_strongest": 1, "kinetic_energy_and_motion": "O 93%"}, {"frequency_cm-1": 446, "symmetry": "Ag", "area_percent_of_strongest": "<1", "kinetic_energy_and_motion": "O 88%"}, {"frequency_cm-1": 468, "symmetry": "Ag", "area_percent_of_strongest": 6, "kinetic_energy_and_motion": "O 80%, V 15%"}, {"frequency_cm-1": 481, "symmetry": "Bg", "area_percent_of_strongest": 14, "kinetic_energy_and_motion": "O 95%; stretches V–O"}, {"frequency_cm-1": 504, "symmetry": "Ag", "area_percent_of_strongest": 2, "kinetic_energy_and_motion": "O 66%, V 29%"}, {"frequency_cm-1": 798, "symmetry": "Bg", "area_percent_of_strongest": "<1", "kinetic_energy_and_motion": "O 94%"}, {"frequency_cm-1": 843, "symmetry": "Ag", "area_percent_of_strongest": 12, "kinetic_energy_and_motion": "O 80%, V 20%; stretches V–O"}, {"frequency_cm-1": 960, "symmetry": "Ag", "area_percent_of_strongest": 35, "kinetic_energy_and_motion": "O 84%, V 16%; stretches V–O"}], "optical_modes_by_where_symmetry_allows_them": {"Raman": "12Ag + 6Bg", "infrared": "5Au + 10Bu"}, "mean_electronic_permittivity": 5.09}, "ground_state": {"method": "r²SCAN", "program": "dft", "energy_above_hull_meV_per_atom": 24, "magnetic_order": "none"}, "notes_on_the_results": {"notes": ["In the vibration at 96 cm⁻¹, with the largest move of an atom taken as 0.1 Å, the first-order changes of length include −0.08 to +0.08 Å for V–O (1.64 to 1.87 Å long, and changing most at 1.87).", "For the three strongest lines, the sites with at least 15% of the kinetic energy are: V (92%) in the Bg line at 96 cm⁻¹; O2 (75%) and V (16%) in the Ag line at 960 cm⁻¹; Ga (77%) in the Bg line at 192 cm⁻¹. An element's sites are numbered in the structure's order.", "With a least direct gap of only 2.68 eV in r²SCAN, the Raman strengths are rough, and in our test a gap of 1.2 eV gave ZnO the wrong strongest line. They grow fast as a gap narrows, so any error in the gap shows in them, and a laser of 2.33 eV that is near the real gap, or above it, gives other strengths, by resonance.", "A separate calculation of its harmonic spectrum, by frozen waves, found no imaginary mode at its own wavevectors.", "The remaining notes are on the crystal's structure and ground state.", "The crystal lies 24 meV per atom above another structure of this formula, one built by analogy with a form of InVO₄, in space group Cmcm."]}, "run_times": {"this_property": ["r²SCAN DFPT Γ-point phonons, permittivity and Born charges with their ground state (12 atoms, 108 k-points, further k-points of its own for the field's response): 27 s on 16 vCPUs (AMD EPYC).", "r²SCAN DFPT Raman tensors and χ⁽²⁾ with their ground state (12 atoms, 196 k-points, further k-points of its own for the field's response): 2.0 min on 16 vCPUs (Intel Xeon).", "Together these used 40 vCPU-minutes."]}}